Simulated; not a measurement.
{"formula": "Ra2NiN2", "space_group": "I4/mmm", "property": "magnetic ground state among collinear orders", "method": {"name": "r²SCAN", "program": "dft", "known_error": "On insulators without a U in our tests, it told rightly whether a magnet has a net moment or is an antiferromagnet in 124 of 135, missed measured ordered moments by 0.4 μB on average, and gave an order to 9 of 22 that really have none."}, "notes": ["The moments are spins alone, and a site's is that within a sphere whose radius is about 0.4 of its atom's shortest bond.", "The values with spin–orbit coupling rest on a further run, with no atom moved and the spins started along c. All the others leave it out.", "Nearly all the compounds of Ra from which the hull is built are copies of like elements' compounds, so a missing competing phase is likelier than usual."], "caution": "Some of these results are doubtful; see the notes after them.", "structure": {"cell": {"a": 4.208, "c": 13.129}, "sites": [["Ra", "4e", 0, 0, 0.3544], ["Ni", "2a", 0, 0, 0], ["N", "4e", 0, 0, 0.1325]], "relaxed_in": "r²SCAN", "starting_structure": "a calculated one, made by putting other elements into a structure from the Materials Project or the Crystallography Open Database, with its cell estimated from like compounds, by learned potentials and a fit to DFT's volumes"}, "values": {"magnetic_order": "antiferromagnetic", "kind_of_order_is_decided_in_this_method": false, "net_moment_μB_per_formula_unit": 0.0, "site_moments_μB": {"Ni": [1.03, -1.03], "N": [0.28, -0.28]}, "with_spin_orbit": {"sizes_of_spin_moments_μB": {"Ni": 1.02, "N": 0.28}}, "without_it_on_the_same_k_points": {"sizes_of_spin_moments_μB": {"Ni": 1.03, "N": 0.28}}, "list_of_orders": [{"order": "the ground state's order (spins opposed in half of the Ni–Ni pairs at 4.23 Å and half at 7.18 Å)", "energy_meV_per_magnetic_atom": -54}, {"order": "spins opposed in all of the Ni–Ni pairs at 4.23 Å and half at 7.18 Å", "energy_meV_per_magnetic_atom": -14.2}, {"order": "parallel spins", "energy_meV_per_magnetic_atom": 0}, {"order": "spins opposed in none of the Ni–Ni pairs at 4.23 Å and all at 7.18 Å", "energy_meV_per_magnetic_atom": 4.7}]}, "ground_state": {"method": "r²SCAN", "program": "dft", "energy_above_hull_meV_per_atom": 0}, "notes_on_the_results": {"notes": ["By their coarse meshes of k-points, the list's energies can be several meV off.", "The magnetic order is undecided, since the states that were compared may fill their orbitals differently. The values are for the one that ends lowest. Spins are opposed in half of the Ni–Ni pairs at 4.21 Å and in all at 5.95 Å. The spins form alternating (101) layers, 4.0 Å apart.", "This is the lowest state found from five collinear starts. The list's distances and energies, per Ni, are from rougher runs with fewer k-points, on the structure relaxed from parallel spins. With the two compared states relaxed and with the full k-points, this state lies 56 meV per Ni below parallel spins. The list leaves out the state without moments, which lies at +478.", "This order drops a symmetry axis through the Ni ions, whose partly filled d level can then take a filling of its orbitals that parallel spins may have missed. So its difference from parallel spins may not be a coupling of the spins, and the order is in doubt.", "Without a U, the gap in r²SCAN of a compound with moments on an open d shell can be several times too narrow."]}}